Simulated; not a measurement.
{"formula": "AgAu4Zn5", "space_group": "P4/mmm", "property": "Mössbauer parameters", "of": {"nucleus": "197Au"}, "method": {"name": "r²SCAN", "program": "dft", "known_error": "Those of linear gold(I) were 11 to 38% too small, and those of square-planar gold(III) up to 1.9 mm/s off, most of all where the measured one is near zero."}, "notes": ["Spin–orbit coupling is left out, which can move the gradients at and beside Au. In our tests it moved some heavy elements' by next to nothing, and Bi's in Bi₂Se₃ by over half."], "caution": "Some of these results are doubtful; see the notes after them.", "structure": {"cell": {"a": 3.179, "c": 15.418}, "sites": [["Ag", "1a", 0, 0, 0], ["Au", "2g", 0, 0, 0.1989], ["Au", "2g", 0, 0, 0.3998], ["Zn", "1d", 0.5, 0.5, 0.5], ["Zn", "2h", 0.5, 0.5, 0.1012], ["Zn", "2h", 0.5, 0.5, 0.2996]], "relaxed_in": "r²SCAN", "starting_structure": "a calculated one from the Alexandria database"}, "values": {"sites": {"Au1": {"isomer_shift_mm_per_s": null, "quadrupole_splitting_mm_per_s": -0.25, "Vzz_1e21_V_per_m2": -2.36, "asymmetry": 0, "Vzz_axis": "along c"}, "Au2": {"isomer_shift_mm_per_s": null, "quadrupole_splitting_mm_per_s": -0.24, "Vzz_1e21_V_per_m2": -2.3, "asymmetry": 0, "Vzz_axis": "along c"}}}, "ground_state": {"method": "r²SCAN", "program": "dft", "energy_above_hull_meV_per_atom": 18, "magnetic_order": "none"}, "notes_on_the_results": {"notes": ["The parameters are for atoms at rest. Velocities are for the γ ray of 77.3 keV. The splitting has the sign of eQVzz, for the ground level's tabulated quadrupole moment Q of +547 mb (Stone, IAEA, INDC(NDS)-0833, 2021). A site's number counts its element's sites in the structure's order.", "At Au1 the isomer shift comes out as +2.07 mm/s.", "At Au2 the isomer shift comes out as +1.99 mm/s.", "At Au2, a coarser mesh of k-points changes the quadrupole splitting by 0.04 mm/s.", "By Löwdin's projections in the DFT code, Au1's d orbitals hold 9.79 electrons, and dxy + dx²−y² − (dxz + dyz)/2 − dz² is 0.00, with z along the axis of Vzz; Au2's d orbitals hold 9.79 electrons, and dxy + dx²−y² − (dxz + dyz)/2 − dz² is 0.00, with z along the axis of Vzz. These counts move charge from anions to cations, so they compare only between sites with like neighbours, and to about 0.03 electron. A positive imbalance makes Vzz more positive, but uneven p orbitals, which aren't counted, often outweigh it.", "The isomer shift is against a source in Pt, from the density at the nucleus by a straight line that is fitted to the measured shifts of 12 sites. It misses those by nearly a fifth of their range, so the shift isn't given as a value."]}, "run_times": {"this_property": ["r²SCAN single point with electric field gradients (10 atoms, 2,592 k-points): 1.7 min on 4 vCPUs (Intel Xeon).", "r²SCAN single point with electric field gradients on a coarser k-mesh as a check (10 atoms, 1,176 k-points): 35 s on 4 vCPUs (Intel Xeon).", "r²SCAN single point (10 atoms, 576 k-points): 33 s on 4 vCPUs (AMD EPYC).", "Together these used 11 vCPU-minutes."]}}